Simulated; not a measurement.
{"formula": "LaSc3(BO3)4", "space_group": "C2/c", "property": "elastic stiffness", "method": {"name": "r²SCAN, from the stresses under strains of about 1% with the atoms relaxed, at 0 K", "program": "dft", "known_error": "In our tests of r²SCAN on semiconductors and insulators without moments, the bulk modulus was typically 6% from the measured one (167 crystals), and the shear modulus 4%, mostly too high (57)."}, "notes": ["The constants are the independent ones, in Voigt's notation, with x along a and y in the plane of a and b.", "The first three moduli are a polycrystal's, as Hill's means of Reuss's and Voigt's bounds, and they give the sound speeds and the Debye temperature. The hydrostatic bulk modulus is a single crystal's, in the limit of zero pressure. The minimum conductivity is Cahill's estimate of what vibrations alone would carry in the same solid fully disordered, at high temperature, and isn't the crystal's.", "An elastically stable crystal can still have unstable vibrations.", "The remaining notes are on the crystal's structure and ground state.", "The gap in r²SCAN is typically 20 to 30% too narrow, by our tests."], "structure": {"cell": {"a": 7.732, "b": 9.886, "c": 12.071, "beta": 105.32}, "sites": [["La", "4e", 0, 0.0372, 0.25], ["Sc", "4e", 0, 0.575, 0.25], ["Sc", "8f", 0.0487, 0.2509, 0.5258], ["B", "8f", 0.2014, 0.3056, 0.2258], ["B", "8f", 0.246, 0.025, 0.0002], ["O", "8f", 0.0684, 0.24, 0.1468], ["O", "8f", 0.0994, 0.0922, 0.9334], ["O", "8f", 0.11, 0.4063, 0.9313], ["O", "8f", 0.1634, 0.2717, 0.7061], ["O", "8f", 0.2025, 0.4428, 0.2417], ["O", "8f", 0.245, 0.1145, 0.4935]], "relaxed_in": "r²SCAN", "starting_structure": "a measured one from the Crystallography Open Database"}, "values": {"bulk_modulus_GPa": 154, "shear_modulus_GPa": 51.6, "young_modulus_GPa": 139, "poisson_ratio": 0.35, "elastically_stable": true, "elastic_constants_GPa": {"C11": 170, "C12": 159, "C13": 113, "C22": 312, "C23": 105, "C33": 227, "C44": 32.4, "C55": 61.1, "C66": 92.1, "C15": 6.7, "C25": 21.2, "C35": 32.7, "C46": 11.3}, "density_g_per_cm3": 3.8, "hydrostatic_bulk_modulus_GPa": 146, "bulk_modulus_bounds_GPa": [146, 163], "shear_modulus_bounds_GPa": [44.0, 59.3], "universal_anisotropy_index": 1.9, "bulk_over_shear_modulus": 2.98, "young_moduli_along_x_y_z_GPa": [68.4, 160, 139], "linear_compressibilities_along_x_y_z_per_TPa": [3.68, 0.59, 2.59], "longitudinal_sound_speed_km_per_s": 7.66, "transverse_sound_speed_km_per_s": 3.69, "mean_sound_speed_km_per_s": 4.14, "debye_temperature_K": 553, "minimum_lattice_thermal_conductivity_W_per_m_K": 1.7}, "measured": ["Measured: density 3.8 g/cm³ (monoclinic, single crystal, undoped)."], "ground_state": {"method": "r²SCAN", "program": "dft", "energy_above_hull_meV_per_atom": 0, "magnetic_order": "none"}, "notes_on_the_results": {"notes": ["The remaining notes are on the crystal's structure and ground state.", "The crystal's relaxation began in space group Cc with 40 atoms in the primitive cell, and ended within 0.03 Å of the higher symmetry of space group C2/c."]}, "run_times": {"this_property": ["r²SCAN relaxation in a fixed cell for the elastic constants, 9 runs (40 atoms, 45 k-points): from 16 s (1 step) to 75 s (7 steps) on 16 vCPUs (AMD EPYC), summing to 7.9 min."]}}